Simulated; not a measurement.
{"material": "amorphous Si₅₄Al₂₂B₁₇P₇ oxide", "family": "silicate glasses and oxynitrides", "design": {"base": "Si", "second": "Al", "second_percent": 22, "third": "P", "third_percent": 7, "fourth": "B", "fourth_percent": 17, "nitrogen": 0}, "nominal_atomic_percent": {"Al": 7.75, "B": 5.99, "O": 64.79, "P": 2.46, "Si": 19.01}, "method": "One cell of this glass, which learned potentials quenched from the melt and DFT then relaxed. One cell's values scatter about the glass's. Springs kept the hot anions from pairing. So fast a quench leaves more disorder than a real glass has, and the composition may really crystallise or unmix. VASP then calculated the cells in r²SCAN+rVV10 at one k-point, without spin. A cell counts as relaxed if no force is over 0.15 eV/Å. A learned potential proposes how the ions follow a strain or a field, and directions in which it slides are pinned. That can leave one cell's modulus a fifth too high. The moduli are Voigt's averages, an upper bound. Neighbours are counted within 1.32 times the cation's usual distance to its three nearest anions, and their means are over the cations. The mean bond length averages each kind of bond's median. The formation energy is from the elements' crystals and molecules, whose runs had their own cutoff and k-meshes, with no correction. The electrons' responses are plain r²SCAN's. The spectrum is of independent electrons on a finer mesh, with the empty bands raised by HSE06's shift. Tauc's line is fitted where α is 30,000 to 200,000 per cm, and no gap is given where it ends well below the cells' lowest transitions. The index is at 633 nm, from ε∞ in a finite field, with that spectrum's dispersion.", "check_against_measurements": {"summary": "Against measurements on dense films and bulk glasses of oxides and oxynitrides, this method's mean error, and its root-mean-square error in a change, were: density 1% low and 5% (45 cases); Young's modulus 18% low and 21% (29 cases); index 1% high and 3% (34 cases); dielectric constant κ 3% low and 37% (76 cases); Tauc gap 13% low and 23% (31 cases, and 1 with no value). Over amorphous materials of all sorts, they were 1% high and 2% for 50 bond lengths, and 1% high and 13% for 53 coordination numbers. No formation energy or thermal conductivity was compared.", "properties": {"density": {"bar": "met", "least_change_taken_as_resolved": "12%"}, "Young's modulus": {"bar": "missed, with an error in a change of 21% (23% among films), against a bar of 11% and 64% for predicting no change", "least_change_taken_as_resolved": "26%"}, "refractive index": {"bar": "missed, with an error in a change of 4.1% among films, against a bar of 3.5% and 19% for predicting no change", "least_change_taken_as_resolved": "7%"}, "dielectric constant κ": {"bar": "missed, with an error in a change of 37% (45% among films), against a bar of 15% and 90% for predicting no change", "least_change_taken_as_resolved": "57%"}, "Tauc gap": {"bar": "missed, with an error in a change of 23%, against a bar of 9% and 39% for predicting no change", "least_change_taken_as_resolved": "26%"}, "mean bond length": {"bar": "missed, with an error in a change of 2.7% among films, against a bar of 2% and 22% for predicting no change", "least_change_taken_as_resolved": "4%"}, "mean coordination number": {"bar": "missed, with an error in a change of 13% (15% among films), against a bar of 10% and 69% for predicting no change", "least_change_taken_as_resolved": "17%"}}}, "atoms_in_the_cell": {"Al": 7, "B": 6, "O": 65, "P": 3, "Si": 19}, "density_g_per_cm3": 2.22, "youngs_modulus_gpa": 48.564, "mean_coordination": 3.857, "mean_bond_length_angstrom": 1.607, "formation_energy_ev_per_atom": -2.869, "static_dielectric_constant": 4.009, "refractive_index": 1.478, "tauc_gap_ev": 7.155, "bulk_modulus_gpa": 35.691, "shear_modulus_gpa": 19.071, "electronic_dielectric_constant": 2.161, "hse06_gap_between_levels_at_gamma_ev": 6.238, "failures": [], "structure_from_the_learned_potential": {"cubic_cell_side_angstrom": 11.279, "positions_angstrom": {"Al": [[10.04, 10.323, 8.823], [5.597, 8.706, 5.908], [10.006, 5.914, 1.431], [7.897, 10.008, 6.611], [9.182, 8.143, 2.597], [4.203, 5.345, 2.281], [8.031, 5.297, 9.269]], "B": [[10.318, 0.809, 11.0], [8.901, 5.831, 4.202], [4.451, 6.547, 11.136], [6.44, 3.467, 2.017], [11.214, 2.486, 3.06], [5.072, 9.021, 2.947]], "O": [[8.226, 6.717, 10.18], [9.587, 7.632, 0.899], [8.241, 6.56, 5.149], [5.71, 0.694, 1.991], [8.454, 11.042, 7.947], [2.647, 5.053, 2.974], [5.791, 8.365, 1.982], [9.53, 1.898, 0.038], [8.165, 9.502, 2.834], [5.756, 6.765, 5.9], [10.11, 0.034, 3.184], [2.268, 10.567, 7.262], [1.078, 10.106, 2.612], [9.233, 2.301, 7.619], [0.244, 3.002, 4.276], [3.352, 6.691, 5.567], [3.716, 6.391, 7.983], [6.147, 10.379, 6.341], [9.544, 4.695, 8.757], [5.304, 8.853, 4.248], [9.485, 4.568, 0.534], [7.583, 3.055, 1.415], [4.614, 4.457, 5.797], [1.099, 9.451, 5.178], [2.127, 1.88, 7.747], [7.037, 1.425, 6.424], [0.127, 2.97, 8.983], [1.761, 7.598, 3.369], [8.914, 6.356, 2.915], [0.295, 5.825, 2.051], [9.503, 4.676, 4.515], [0.785, 1.527, 2.559], [7.311, 8.336, 6.737], [5.005, 2.267, 10.613], [4.328, 0.906, 6.832], [5.206, 10.134, 0.142], [9.586, 8.976, 9.772], [3.432, 0.658, 0.692], [4.204, 8.593, 6.973], [1.828, 7.95, 7.195], [2.331, 2.399, 10.34], [6.965, 4.16, 10.04], [10.963, 0.04, 0.675], [3.958, 6.547, 1.086], [5.499, 4.312, 1.66], [10.973, 4.023, 6.622], [8.808, 10.396, 5.256], [3.616, 0.381, 9.304], [11.061, 9.737, 7.53], [5.365, 0.805, 4.469], [7.482, 8.933, 0.045], [4.141, 9.999, 2.551], [6.203, 2.765, 3.277], [5.0, 5.994, 3.743], [5.286, 7.561, 10.701], [4.881, 3.781, 8.509], [4.137, 5.507, 10.292], [10.425, 0.434, 9.718], [0.685, 5.574, 4.671], [7.684, 0.739, 3.512], [10.063, 2.865, 2.423], [2.325, 4.382, 8.635], [10.56, 8.429, 3.567], [7.378, 5.751, 7.681], [6.863, 1.821, 8.902]], "P": [[6.27, 1.246, 3.299], [3.244, 7.418, 6.962], [4.678, 5.777, 5.191]], "Si": [[9.181, 3.09, 1.072], [8.734, 10.716, 3.703], [3.613, 1.437, 10.553], [5.935, 8.694, 0.387], [1.379, 5.996, 3.223], [11.015, 4.325, 5.048], [3.061, 0.577, 7.79], [0.811, 8.877, 3.669], [8.742, 8.073, 10.765], [10.255, 3.535, 7.997], [7.947, 1.392, 7.801], [1.159, 9.496, 6.776], [1.706, 2.913, 8.924], [7.345, 6.702, 6.469], [3.813, 4.957, 8.837], [4.538, 10.972, 1.337], [0.136, 0.084, 2.221], [5.965, 3.051, 9.539], [5.678, 0.637, 6.07]]}}, "structure_relaxed_by_dft": {"cubic_cell_side_angstrom": 11.282, "positions_angstrom": {"Al": [[10.042, 10.329, 8.816], [5.6, 8.713, 5.912], [10.009, 5.912, 1.431], [7.898, 10.011, 6.617], [9.195, 8.145, 2.597], [4.206, 5.346, 2.283], [8.025, 5.299, 9.271]], "B": [[10.318, 0.804, 10.998], [8.909, 5.833, 4.208], [4.444, 6.551, 11.14], [6.447, 3.473, 2.01], [11.225, 2.491, 3.049], [5.07, 9.024, 2.955]], "O": [[8.243, 6.716, 10.179], [9.595, 7.631, 0.899], [8.238, 6.554, 5.154], [5.697, 0.693, 2.002], [8.456, 11.045, 7.952], [2.649, 5.046, 2.976], [5.793, 8.368, 1.985], [9.523, 1.891, 0.036], [8.178, 9.506, 2.824], [5.758, 6.772, 5.894], [10.114, 0.044, 3.183], [2.271, 10.564, 7.266], [1.079, 10.108, 2.609], [9.238, 2.296, 7.615], [0.256, 3.01, 4.265], [3.362, 6.7, 5.564], [3.693, 6.383, 7.975], [6.152, 10.384, 6.341], [9.528, 4.695, 8.736], [5.299, 8.863, 4.257], [9.5, 4.569, 0.522], [7.595, 3.06, 1.417], [4.625, 4.468, 5.796], [1.111, 9.453, 5.175], [2.113, 1.874, 7.763], [7.035, 1.435, 6.433], [0.116, 2.977, 9.0], [1.775, 7.599, 3.368], [8.923, 6.359, 2.917], [0.289, 5.826, 2.067], [9.523, 4.683, 4.525], [0.79, 1.529, 2.541], [7.318, 8.341, 6.735], [5.002, 2.266, 10.624], [4.324, 0.904, 6.838], [5.22, 10.145, 0.15], [9.591, 8.989, 9.779], [3.421, 0.652, 0.697], [4.213, 8.587, 6.982], [1.834, 7.954, 7.182], [2.323, 2.396, 10.351], [6.968, 4.162, 10.05], [10.958, 0.03, 0.673], [3.948, 6.548, 1.091], [5.503, 4.32, 1.661], [10.989, 4.008, 6.624], [8.795, 10.404, 5.254], [3.613, 0.38, 9.312], [11.06, 9.734, 7.525], [5.376, 0.806, 4.476], [7.492, 8.929, 0.047], [4.128, 9.995, 2.551], [6.209, 2.759, 3.271], [4.995, 6.001, 3.741], [5.285, 7.57, 10.71], [4.882, 3.778, 8.515], [4.133, 5.516, 10.289], [10.435, 0.433, 9.712], [0.696, 5.581, 4.683], [7.677, 0.734, 3.498], [10.073, 2.876, 2.415], [2.321, 4.378, 8.64], [10.572, 8.427, 3.566], [7.356, 5.765, 7.696], [6.867, 1.82, 8.916]], "P": [[6.266, 1.244, 3.302], [3.249, 7.42, 6.961], [4.68, 5.784, 5.187]], "Si": [[9.189, 3.091, 1.063], [8.735, 10.725, 3.698], [3.607, 1.435, 10.564], [5.943, 8.7, 0.39], [1.386, 5.997, 3.229], [11.034, 4.325, 5.053], [3.057, 0.574, 7.796], [0.823, 8.878, 3.668], [8.754, 8.073, 10.769], [10.257, 3.53, 7.997], [7.949, 1.393, 7.809], [1.161, 9.497, 6.775], [1.696, 2.914, 8.937], [7.341, 6.704, 6.472], [3.809, 4.956, 8.838], [4.53, 10.974, 1.343], [0.137, 0.083, 2.217], [5.963, 3.051, 9.55], [5.677, 0.641, 6.08]]}}, "run_times": ["melt and quench on the learned potential PET-MAD-S 1.6 (with VASP's single points, to correct its pressure), 6 runs (99 to 100 atoms): 3,733 to 8,906 s each on 4 vCPUs (AMD EPYC, Intel Xeon).", "r²SCAN+rVV10 relaxation in VASP, 6 runs (99 to 100 atoms): 258 to 942 s each on 16 vCPUs (AMD EPYC, Intel Xeon).", "r²SCAN response to a field in VASP, 4 runs (99 to 100 atoms): 1,187 to 1,846 s each on 16 vCPUs (AMD EPYC).", "r²SCAN+rVV10 force constants in VASP, 4 runs (99 to 100 atoms): 414 to 588 s each on 16 vCPUs (AMD EPYC, Intel Xeon).", "r²SCAN+rVV10 elastic constants in VASP, 6 runs (99 to 100 atoms): 768 to 1,219 s each on 16 vCPUs (AMD EPYC, Intel Xeon).", "HSE06 levels in VASP, 4 runs (99 to 100 atoms): 109 to 278 s each on 16 vCPUs (AMD EPYC).", "r²SCAN optical spectrum in VASP, 4 runs (99 to 100 atoms): 405 to 687 s each on 16 vCPUs (AMD EPYC).", "r²SCAN response to a field in VASP (again, by damped steps, as the Born charges had missed their sum rule), 2 runs (99 to 100 atoms): 1,126 to 2,744 s each on 16 vCPUs (AMD EPYC, Intel Xeon)."]}